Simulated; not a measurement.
{"formula": "Y3BBi", "space_group": "Pm-3m", "property": "optical response and colour of a metal", "method": {"name": "r²SCAN+rVV10", "program": "dft", "known_error": "In our tests on 21 metals, its reflectance near 633 nm missed the measured one by 4 percentage points in the median, but by 19 to 28 in copper, TiN and AuAl₂, and in an earlier test by 38 in VN."}, "notes": ["The spectrum is that of independent particles, without local fields or spin–orbit coupling. The free electrons' damping isn't calculated, but taken as 0.1 eV. The transitions between bands are smeared by 0.1 eV, and their lifetimes, which would smooth peaks and dips, are left out.", "A reflectance is a flat surface's at normal incidence, and the colour is that of its mirror reflection in daylight. They and ε are means over polarisations. The film is free-standing and has that mean ε, and the sunlight is AM1.5G. The sphere is far smaller than the wavelength, and a value for a range is a mean over photon energy. The dip is the lowest clear local minimum from 390 to 750 nm, and its place is only rough.", "The lowest plasmon is taken as the first energy at which ε₁ rises through zero with an ε₂ under 2, or under 5 if that zero is sharp. The strongest peak of energy loss can lie far higher. Over 8 eV ε₁ often grazes zero, so the plasmon can be many eV wide, and another zero could have counted. Its energy hasn't been tested against measurement."], "structure": {"cell": {"a": 5.02}, "sites": [["Y", "3c", 0, 0.5, 0.5], ["B", "1b", 0.5, 0.5, 0.5], ["Bi", "1a", 0, 0, 0]], "relaxed_in": "r²SCAN+rVV10", "starting_structure": "a calculated one from the Alexandria database"}, "values": {"unscreened_plasma_energy_of_free_electrons_eV": 3.44, "lowest_plasmon_eV": 13.8, "interband_onset_eV": null, "reflectance_percent": {"450 nm": 39, "550 nm": 41, "633 nm": 48, "650 nm": 49}, "permittivity_at_633_nm": {"ε1": 1.0, "ε2": 15}, "dip_in_reflectance": {"wavelength_nm": 480, "reflectance_percent": 37}, "interband_ε2": {"0.5 eV": 14, "0.75 eV": 15, "1 eV": 18, "1.25 eV": 19, "1.5 eV": 17, "2 eV": 14, "3 eV": 16, "5 eV": 6.1}, "colour_CIELAB": {"L*": 70, "a*": 5, "b*": 3, "C*": 5}, "sunlight_absorbed_by_an_opaque_piece_percent": 53, "daylight_through_a_10_nm_film_percent": 35, "absorption_of_a_small_sphere_in_water_um2_per_um3": {"400 to 700 nm": 14, "700 to 1350 nm": 5.8}, "mean_interband_ε2_from_800_to_2500_nm": 17}, "ground_state": {"method": "r²SCAN+rVV10", "program": "dft", "energy_above_hull_meV_per_atom": 69, "magnetic_order": "none"}, "notes_on_the_results": {"notes": ["The mean ε₁ first rises through zero at 0.72 eV, but with an ε₂ of 18 that is too damped to count as a plasmon. The lowest zero that is sharp, or has little loss, is the plasmon at 13.80 eV.", "Up to 8 eV, the mean ε₂ of the transitions between bands has local peaks of 19 at 1.2 eV, 19 at 3.1 eV, 6.0 at 5.7 eV and 4.9 at 6.8 eV. It is already over 1 at 0.3 eV, the lowest energy that is looked at, so no onset is given. A clear window, in which it stays under 1 just above the plasmon, is looked for only where the plasmon lies under 5 eV.", "Between 0.5 and 5 eV, a small sphere of it in water absorbs with its most prominent peak at 4.72 eV, where its cross-section for each volume is 93 μm² per μm³ and ε is −3.9 + 5.4i. The sphere's plasmon needs ε₁ near −3.5 and a small ε₂."]}, "run_times": {"this_property": ["r²SCAN+rVV10 single point with independent-particle optics (5 atoms, 500 k-points, 79 bands, k·p interpolation between the k-points): 36 s on 4 vCPUs (Intel Xeon)."]}}